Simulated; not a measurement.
{"formula": "Ti5Pd4Cu", "space_group": "Pmmm", "property": "magnetic ground state among collinear orders", "method": {"name": "r²SCAN", "program": "dft", "known_error": "On metals with no moment on V to Ni or in an f shell in our tests, it told rightly whether a magnet has a net moment or is an antiferromagnet in 4 of 7, gave moments to 7 of 18 that have no magnetic order, and made weak magnets' moments several times too large. Its competing phases and elements may have used any of our builds. Put on one zero, their energies agreed within 0.13 meV per atom in nine of ten, but about one magnetic run in fifty ended in another state."}, "notes": ["The moments are spins alone, and a site's is that within a sphere whose radius is about 0.4 of its atom's shortest bond.", "A label such as Ti1 counts that element's sites, in the structure's order.", "r²SCAN can give a metal moments that are too large, or that the real one lacks, and can choose the wrong order."], "caution": "Some of these results are doubtful; see the notes after them.", "structure": {"cell": {"a": 2.823, "b": 3.844, "c": 13.976}, "sites": [["Ti", "1a", 0, 0, 0], ["Ti", "2q", 0, 0, 0.2019], ["Ti", "2q", 0, 0, 0.4064], ["Pd", "2t", 0.5, 0.5, 0.1015], ["Pd", "2t", 0.5, 0.5, 0.3048], ["Cu", "1h", 0.5, 0.5, 0.5]], "relaxed_in": "r²SCAN", "starting_structure": "a calculated one from the Alexandria database"}, "values": {"magnetic_order": "antiferromagnetic", "kind_of_order_is_decided_in_this_method": false, "net_moment_μB_per_formula_unit": 0.0, "site_moments_μB": {"Ti1": [0.69, -0.69], "Ti2": [0.62, -0.62], "Ti3": [0.64, -0.64]}, "list_of_orders_from_another_structure_or_filling": [{"order": "the ground state's order (spins opposed in none of the Ti3–Ti3 pairs at 2.68 Å, all of the Ti2–Ti3 pairs at 2.87 Å, half of the Ti1–Ti1 pairs at 3.29 Å and half of the Ti2–Ti2 pairs at 3.29 Å)", "energy_meV_per_magnetic_atom": -13.4}, {"order": "spins opposed in none of the Ti3–Ti3 pairs at 2.68 Å, all of the Ti2–Ti3 pairs at 2.87 Å, all of the Ti1–Ti1 pairs at 3.29 Å and all of the Ti2–Ti2 pairs at 3.29 Å", "energy_meV_per_magnetic_atom": -11.7}, {"order": "spins opposed in none of the Ti3–Ti3 pairs at 2.68 Å, all of the Ti2–Ti3 pairs at 2.87 Å and all of the Ti2–Ti2 pairs at 3.29 Å (0.3 to 0.7 μB on only 4/5 of the Ti)", "energy_meV_per_magnetic_atom": -9.3}, {"order": "spins opposed in all of the Ti3–Ti3 pairs at 2.68 Å, none of the Ti2–Ti3 pairs at 2.87 Å, half of the Ti1–Ti1 pairs at 3.29 Å and half of the Ti2–Ti2 pairs at 3.29 Å (0.4 μB on Ti)", "energy_meV_per_magnetic_atom": -6.5}, {"order": "parallel spins (0.2 to 0.5 μB on Ti)", "energy_meV_per_magnetic_atom": 0}]}, "ground_state": {"method": "r²SCAN", "program": "dft", "energy_above_hull_meV_per_atom": 49}, "notes_on_the_results": {"notes": ["By their coarse meshes of k-points, the list's energies can be several meV off.", "The runs in the list of orders had another structure, spin state or filling of the orbitals than the ground state, so their energies don't measure the coupling of its spins.", "The crystal's relaxation began in space group P4/mmm with 10 atoms in the primitive cell, and didn't keep that symmetry.", "The magnetic order is undecided, since the lowest states are too close to rank with confidence. One of them has a net moment of 0.8 μB per formula unit, and the values are for another. Spins are parallel out to 2.82 Å, and opposed in all of the Ti2–Ti3 pairs at 2.86 Å and in all of the Ti1–Ti1 pairs at 3.84 Å.", "This is the lowest state found from 14 collinear starts. The list's distances and energies, per Ti, are from rougher runs with fewer k-points, on the structure to which parallel spins first relaxed. With the two compared states relaxed and with the full k-points, this state lies 4.9 meV per Ti below parallel spins. The list leaves out further states, from −6.0 up.", "Parallel spins gain 97 meV per Ti by a distortion that changes the crystal's symmetry, to which an opposed order led, and the comparison allows for that."]}}